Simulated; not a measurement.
{"formula": "C18H10Cd2N4O12", "space_group": "C2/m", "property": "spin–orbit splittings at the band edges", "method": {"name": "r²SCAN with spin–orbit coupling", "program": "dft", "known_error": "In our tests on 11 semiconductors with no atom heavier than tellurium, r²SCAN's split-off energies were typically 5% under the measured ones (in Carrier and Wei, arXiv:cond-mat/0403409), while its gaps are usually too narrow, and its spin splittings have had only one test against measurement (Sakano et al., arXiv:1205.3005)."}, "notes": ["The bands, and so the gap, were made self-consistent with spin–orbit coupling, with no atom moved.", "The crystal has an inversion, which with time reversal keeps every level twofold, so no band's spins are split.", "Coordinates of k are in the reciprocal axes of the conventional cell.", "The remaining notes are on the crystal's structure and ground state.", "The gap in r²SCAN+rVV10 is typically 20 to 30% too narrow, by our tests."], "values": {"r²SCAN_gap_without_the_coupling_eV": 1.99, "r²SCAN_gap_with_the_coupling_eV": 1.99, "valence_top_at": "zone-boundary point k = (1, 0, −0.5)", "conduction_bottom_at": "near k = (0, 0.42, 0)", "valence_spin_splitting_meV": 0, "valence_spin_splitting_coefficient_α_eV_Å": 0, "conduction_spin_splitting_meV": 0, "conduction_spin_splitting_coefficient_α_eV_Å": 0}, "structure": {"cell": {"a": 11.062, "b": 7.627, "c": 11.834, "beta": 107.58}, "sites": [["Cd", "4i", 0.0698, 0, 0.2846], ["C", "4i", 0.0689, 0, 0.0059], ["C", "4i", 0.2255, 0, 0.9169], ["C", "4i", 0.2738, 0, 0.1253], ["C", "4i", 0.3167, 0, 0.0268], ["C", "4i", 0.3516, 0, 0.4902], ["C", "8j", 0.0844, 0.4045, 0.3081], ["C", "8j", 0.1171, 0.3471, 0.4315], ["O", "4i", 0.1182, 0, 0.6562], ["O", "4i", 0.3076, 0, 0.3803], ["O", "8j", 0.0593, 0.3022, 0.2222], ["O", "8j", 0.1167, 0.1898, 0.4596], ["N", "4i", 0.1017, 0, 0.9064], ["N", "4i", 0.1505, 0, 0.1152], ["H", "4i", 0.2493, 0, 0.8346], ["H", "4i", 0.3375, 0, 0.2149], ["H", "4i", 0.4171, 0, 0.0369], ["H", "8j", 0.1161, 0.0984, 0.6026]], "relaxed_in": "r²SCAN+rVV10", "starting_structure": "a measured one from the Crystallography Open Database"}, "ground_state": {"method": "r²SCAN+rVV10", "program": "dft", "energy_above_hull_meV_per_atom": 261, "magnetic_order": "none"}, "notes_on_the_results": {"notes": ["Without the coupling, neither edge is a threefold level that lies clear of the other bands, so no split-off energy is given."]}, "run_times": {"this_property": ["r²SCAN single point, 2 runs (46 atoms): 10 s (24 k-points) and 16 s (96 k-points) on 16 vCPUs (AMD EPYC).", "r²SCAN single point with band energies, 3 runs (46 atoms, 24 k-points): from 11 s (bands at 8 k-points) to 19 s (bands at 56 k-points) on 16 vCPUs (AMD EPYC), summing to 42 s.", "r²SCAN+SOC single point with band energies (46 atoms, 24 k-points, with a search for the band edges over many further k-points): 30 s on 16 vCPUs (AMD EPYC).", "Together these used 26 vCPU-minutes."]}}